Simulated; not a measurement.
{"formula": "Sc5Te4", "space_group": "I4/m", "property": "orbital make-up of the electronic states", "method": {"name": "r²SCAN+rVV10, with Löwdin's projections of the states", "program": "our DFT code", "known_error": "In our tests on 61 crystals, our DFT code and VASP agreed within 0.05 eV on a centre and 1 point on a share nine times in ten, but another choice of orbitals often changes a share by 10 to 60% of itself, and typically moves a centre by 0.1 eV, or by 0.3 for an early metal's d and 0.7 for a metal's p."}, "notes": ["Our DFT code projects the states on free atoms' orbitals, made orthogonal by Löwdin's method, and our own script averages over energy, so counts and shares are approximate.", "A shell's centre is the mean energy of the middle 80% of its filled states, over all its element's atoms, and its marks are the means around their 10% and 90% points. Its count includes its share of the bonds, so a formally empty shell has one too.", "Energies are from the Fermi level, and states are counted down to −17 eV. A shell may have gaps between its marks, so its centre is a mean and needn't be a level. Weight in a distant band can pull a mark far out, and the centre too.", "Densities of states are of both spins, and are converged to about 5%, except beside narrow peaks and in dips. Those at the Fermi level are averaged over about 0.1 eV, so beside a steep edge they take in its tail.", "The rest of the states lies in shells that aren't named, such as most elements' outer s, or in no orbital, as between the atoms. Most metals' empty p shells aren't projected on, so their neighbours' counts and shares take in part of that weight.", "The d shell of Sc is wide enough to take in part of the neighbours' states, so its weight in the filled states and at the Fermi level can be too high.", "These states are calculated without spin–orbit coupling, which would split Te 5p.", "The remaining notes are on the crystal's structure and ground state.", "r²SCAN+rVV10 can give a metal moments that are too large, or that the real one lacks, and can choose the wrong order."], "caution": "The crystal's structure or ground state is in some doubt; see the notes after the results.", "structure": {"cell": {"a": 10.86, "c": 4.074}, "sites": [["Sc", "2a", 0, 0, 0], ["Sc", "8h", 0.307, 0.3757, 0], ["Te", "8h", 0.0601, 0.2707, 0]], "relaxed_in": "r²SCAN+rVV10", "starting_structure": "a calculated one from the Alexandria database"}, "values": {"filled_shells": {"Sc 3d": {"electrons_per_atom": 2.0, "centre_eV": -1.99, "lower_mark_eV": -6.2, "upper_mark_eV": -0.2}, "Te 5s": {"electrons_per_atom": 1.7, "centre_eV": -12.36, "lower_mark_eV": -12.8, "upper_mark_eV": -10.9}, "Te 5p": {"electrons_per_atom": 4.6, "centre_eV": -4.0, "lower_mark_eV": -5.4, "upper_mark_eV": -2.9}}, "states_at_the_fermi_level_per_eV_per_atom": 0.69, "mean_states_per_eV_per_atom_in_ranges_from_the_fermi_level": {"−1.5 to 0 eV": 0.49, "−0.3 to 0 eV": 0.65, "0 to 0.3 eV": 0.78, "0 to 1.5 eV": 0.9}, "shares_at_the_fermi_level_percent": {"Sc 3d": 86, "Te 5p": 5, "the rest": 8}, "states_at_the_fermi_level_per_eV_per_atom_of_its_element": {"Sc 3d": 1.06, "Te 5s": 0.005, "Te 5p": 0.081}}, "ground_state": {"method": "r²SCAN+rVV10", "program": "our DFT code", "energy_above_hull_meV_per_atom": 68, "magnetic_order": "ferromagnetic", "kind_of_order_is_decided_in_this_method": false}, "notes_on_the_results": {"notes": ["Within 1.5 eV of the Fermi level the density of states, per eV and atom and averaged over about 0.1 eV, is highest (1.10) at the upper end of that range. Within 1.5 eV of the Fermi level it is lowest (0.20) at −1.20 eV.", "The remaining notes are on the crystal's structure and ground state.", "The magnetic order is undecided, since the lowest states are too close to rank with confidence."]}, "run_times": {"this_property": ["Our DFT code, r²SCAN+rVV10 single point with density of states (9 atoms, 9×9×9 k-mesh, 17×17×17 k-mesh for the density of states, spin-polarised): 2.8 min on 16 vCPUs (AMD EPYC)."]}}